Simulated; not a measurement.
{"formula": "ZnMnF5", "space_group": "C2/c", "property": "electronic permittivity and Born charges", "method": {"name": "HSE06 perturbation theory, with the ions held, on the structure from r²SCAN+U (U = 1.7 eV on Mn), in its magnetic order", "program": "dft", "known_error": "In our tests of HSE06 on 15 magnetic insulators, beside four in which it gave no value or didn't finish, the electronic permittivity was typically 6% from the measured one, and no crystal's mean error was much over 10%, except in two compounds of Eu, whose values were 20 and 51% too high."}, "notes": ["The indices and the reflectance, at normal incidence, hold well below the gap and above the vibrations, and the polarisability is by Clausius and Mossotti's relation. A single permittivity is a mean over directions, and the single index and the reflectance follow from the mean electronic permittivity. The principal indices are listed lowest first, and the birefringence is their spread.", "Tensors have x along a and y in the plane of a and b, and a Born tensor is that of the atom at its site's listed position, with a row for each direction of the field. An element's sites are numbered in the structure's order.", "The structure's stability wasn't tested in HSE06.", "The remaining notes are on the crystal's structure and ground state.", "In our tests on five chlorides and bromides, the gap in r²SCAN with a U was up to 1.5 eV too narrow. We have tested no fluoride, whose gap may be several eV too narrow.", "r²SCAN+U can choose the wrong magnetic order, or give one to a crystal that really has none."], "values": {"electronic_permittivity": 2.4, "refractive_index": 1.55, "principal_refractive_indices": [1.481, 1.566, 1.597], "birefringence": 0.116, "reflectance_below_the_gap": 0.046, "electronic_polarisability_Å3_per_formula_unit": 6.71, "electronic_permittivity_tensor": [[2.47, 0, 0.15], [0, 2.45, 0], [0.15, 0, 2.27]], "born_charges_e": [{"site": "Zn", "mean": 2.49, "tensor": [[2.64, 0, 0.13], [0, 2.61, 0], [0.26, 0, 2.23]]}, {"site": "Mn", "mean": 3.24, "tensor": [[3.35, -0.04, 0.39], [0.07, 3.37, 0.13], [0.27, -0.14, 3.0]]}, {"site": "F1", "mean": -1.18, "tensor": [[-0.89, 0, 0.41], [0, -1.29, 0], [0.39, 0, -1.37]]}, {"site": "F2", "mean": -1.14, "tensor": [[-0.71, -0.32, 0.22], [-0.25, -1.75, 0.31], [0.22, 0.41, -0.95]]}, {"site": "F3", "mean": -1.13, "tensor": [[-1.84, -0.12, -0.68], [-0.04, -0.59, 0], [-0.68, -0.05, -0.97]]}]}, "structure": {"cell": {"a": 8.632, "b": 5.965, "c": 7.848, "beta": 118.87}, "sites": [["Zn", "4e", 0, 0.4747, 0.25], ["Mn", "4a", 0, 0, 0], ["F", "4e", 0, 0.1435, 0.25], ["F", "8f", 0.0309, 0.2984, 0.9492], ["F", "8f", 0.2409, 0.0387, 0.642]], "relaxed_in": "r²SCAN+U (U = 1.7 eV on Mn)", "starting_structure": "a calculated one from the Materials Project"}, "ground_state": {"method": "r²SCAN+U", "program": "dft", "energy_above_hull_meV_per_atom": 34, "magnetic_order": "antiferromagnetic"}, "run_times": {"this_property": ["HSE06 single point (28 atoms, 18 k-points, spin-polarised): 5.7 min on 16 vCPUs (Intel Xeon).", "HSE06 DFPT permittivity and Born charges with their ground state (28 atoms, 18 k-points, further k-points of its own for the field's response, spin-polarised): 12 min on 32 vCPUs (AMD EPYC).", "Together these used 7.9 vCPU-hours."]}}